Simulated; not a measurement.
{"formula": "CaSn7", "space_group": "Fm-3m", "property": "relaxed structure and formation energy", "method": {"name": "r²SCAN", "program": "dft", "known_error": "On alloys and other crystals with few anions or none in our tests, it missed measured formation enthalpies by 0.05 eV per atom and volumes by 1.5% on average. Its competing phases and elements may have used any of our builds. Put on one zero, their energies agreed within 0.13 meV per atom in nine of ten, but about one magnetic run in fifty ended in another state."}, "notes": ["A learned potential took the relaxation's first steps, and DFT finished it. No distortion of lower symmetry was looked for, except any that an order of spins or orbitals brings, so the crystal may be unstable against one.", "The values with spin–orbit coupling rest on a further run, with no atom moved. All the others leave it out.", "The hull is built from a list of measured and predicted phases of these elements, in the same method. Most of those were relaxed by a learned potential and then loosely by DFT, which in a few left the potential's cell as it was.", "The states at the Fermi level are averaged over about 0.1 eV.", "A label such as Sn1 counts that element's sites, in the structure's order.", "The formation energy is relative to fcc Ca and grey Sn.", "Our list of phases has no other structure of this formula, so none was compared.", "r²SCAN puts grey tin, the reference for Sn, about 0.1 eV per atom too far below white tin, the metal (against the real difference in Mehl et al., arXiv:2010.07168). So a metal's formation energy can be about 0.1 eV too high for each Sn atom, as our fit to measured intermetallics also finds, with a wide scatter. That changes its energy above the hull only where elemental Sn is a competing phase."], "structure": {"cell": {"a": 9.528}, "sites": [["Ca", "4a", 0, 0, 0], ["Sn", "4b", 0.5, 0.5, 0.5], ["Sn", "24d", 0, 0.25, 0.25]], "relaxed_in": "r²SCAN", "before_relaxation": {"source": "a calculated one from the Alexandria database", "space_group": "Fm-3m", "cell": {"a": 9.569}, "sites": [["Ca", "4a", 0, 0, 0], ["Sn", "4b", 0.5, 0.5, 0.5], ["Sn", "24d", 0, 0.25, 0.25]]}}, "values": {"formation_energy_eV_per_atom": -0.031, "energy_above_hull_meV_per_atom": 175, "cohesive_energy_eV_per_atom": 3.14, "band_gap_eV": 0.0, "states_at_fermi_level_per_eV_per_atom": 0.36, "unenhanced_sommerfeld_coefficient_mJ_per_K2_per_mol_of_atoms": 0.86, "density_g_per_cm3": 6.69, "volume_Å3_per_atom": 27.03, "magnetic_order": "none", "formation_energy_with_spin_orbit_eV_per_atom": -0.026, "band_gap_with_spin_orbit_eV": 0.0, "states_at_fermi_level_with_spin_orbit_per_eV_per_atom": 0.38, "dimensions_of_bonding": 3, "is_polar": false, "nearest_neighbours_Å": {"Ca–Sn": 3.37, "Sn–Sn": 3.37}, "neighbours": {"Ca": "12 Sn at 3.37 Å [cuboctahedron]", "Sn1": "12 Sn at 3.37 Å [cuboctahedron]", "Sn2": "2 Ca at 3.37 Å and 10 Sn at 3.37 Å [cuboctahedron]"}, "lowest_mixture_of_other_formulas": [{"formula": "Sn", "share_of_atoms": 0.625}, {"formula": "CaSn2", "space_group": "R-3m", "share_of_atoms": 0.375, "formation_energy_eV_per_atom": -0.548, "structure_is_by_analogy": true}], "energy_above_that_mixture_meV_per_atom": 175}, "notes_on_the_results": {"notes": ["No moments survive from a start with parallel spins."]}, "run_times": {"relaxation_and_ground_state": ["The learned potential PET-MAD, first guess at the structure, which DFT may not use (8 atoms): 13 s on 4 vCPUs (AMD EPYC).", "r²SCAN single point, 3 runs (8 atoms): from 6 s (6×6×6 k-mesh, light settings) to 9 s (4×4×4 k-mesh, spin-polarised) on 4 vCPUs (AMD EPYC), summing to 23 s.", "r²SCAN relaxation (8 atoms, 6×6×6 k-mesh, 4 steps): 11 s on 4 vCPUs (AMD EPYC).", "r²SCAN relaxation (8 atoms, 432 k-points, 4 steps): 6 s on 16 vCPUs (AMD EPYC).", "r²SCAN single point with band energies (8 atoms, 6×6×6 k-mesh, bands at 45 k-points): 13 s on 4 vCPUs (AMD EPYC).", "r²SCAN single point with density of states (8 atoms, 5×5×5 k-mesh, 10×10×10 k-mesh for the density of states): 13 s on 4 vCPUs (AMD EPYC).", "r²SCAN+SOC single point with density of states (8 atoms, 5×5×5 k-mesh, 10×10×10 k-mesh for the density of states): 11 s on 16 vCPUs (AMD EPYC).", "Together these used 9.4 vCPU-minutes."]}}